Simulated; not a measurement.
{"formula": "CdInSbSe", "space_group": "R3m", "property": "refractive index and optical absorption", "method": {"name": "r²SCAN+rVV10 by independent particles, moved to HSE06's gap, without excitons, local fields, phonons or spin–orbit coupling", "program": "dft"}, "notes": ["The remaining notes are on the crystal's structure and ground state.", "With spin–orbit coupling a gap in r²SCAN+rVV10 is usually too narrow, so it needn't be nearer the real one than the gap without."], "caution": "Some of these results are doubtful; see the notes after them.", "values": {"refractive_index_at_589_nm": null, "onset_of_direct_absorption_at_1_per_μm_eV": null}, "structure": {"cell": {"a": 4.493, "c": 21.742}, "sites": [["Cd", "3a", 0, 0, 0], ["In", "3a", 0, 0, 0.506], ["Sb", "3a", 0, 0, 0.1282], ["Se", "3a", 0, 0, 0.6278]], "relaxed_in": "r²SCAN+rVV10", "starting_structure": "a guess, made by putting other elements into a structure that a learned potential had relaxed, and scaling its cell"}, "ground_state": {"method": "r²SCAN+rVV10", "program": "dft", "energy_above_hull_meV_per_atom": 35, "magnetic_order": "none"}, "notes_on_the_results": {"notes": ["The unshifted direct gap is under 0.15 eV. The dipoles grow as one over that gap, and a shift doesn't shrink them, so the absorption near the edge can be far too high. So none of the figures in these notes is given as a value.", "Optical spectrum by independent particles, in the DFT code with r²SCAN+rVV10, without excitons, local fields, phonons or spin–orbit coupling. Every transition is moved up by 0.33 eV, which makes the least direct gap 0.44 eV, as in HSE06. That is also its band gap.", "The transition across r²SCAN+rVV10's least direct gap, at Γ, is allowed: its Kane energy 2|p|²/m is 3.65 eV, as a mean over polarisations (5.5 across c and 0.00 along c). That is summed over the 2 transitions within about 0.03 eV of the lowest.", "Averaged over polarisations, absorption reaches 1 per μm (10⁴ cm⁻¹) at 0.47 eV, which is 0.03 eV above the band gap of 0.44 eV, and 10 per μm at 2.20 eV. At 589 nm (2.10 eV) it is 9.0 per μm.", "Some polarisation reaches 1 per μm at 0.45 eV, and at 1.05 eV all of them do, a spread of 0.60 eV. By axis, it is first reached at 0.45 eV across c and 1.05 eV along c. In between, the strongest absorption falls back to 2.0 per μm, at 1.04 eV.", "Up to 7 eV, the mean ε₂ has peaks of 1.5 at 0.6 eV, 11 at 3.7 eV and 12 at 5.1 eV.", "With the ions held, the mean permittivity is 9.93 in the static limit, for a long-wave index of 3.15 and a birefringence of 0.204. At 589 nm the mean refractive index is 3.43 (3.50 across c and 3.26 along c), with a birefringence of 0.241. That photon's energy lies above the direct gap, so the index there is the real part of a complex one, and can change fast with the wavelength. The mean index rises by 0.3554 from 656 to 486 nm, for an Abbe number of 6.8, which doesn't count, since the crystal absorbs at or near those wavelengths.", "Sunlight (AM1.5G) offers 66.8 mA/cm² above the band gap of 0.44 eV, of which a film 500 nm thick on a mirror, with no reflection at its front, absorbs 60.6. With only the radiative loss of a perfect absorber with that gap, the film's efficiency would be 10.5%.", "The shift exceeds the gap that it corrects, so the strength of the absorption near the edge is uncertain. If p, d or f levels of Sb form a band edge, spin–orbit coupling mixes them, which can shrink the spread between polarisations.", "The remaining notes are on the crystal's structure and ground state.", "In r²SCAN+rVV10, a gap as narrow as this crystal's is often half the real one, or less."], "on_the_method": {"known_error": "Our tests don't cover a spectrum that fails its checks."}}, "run_times": {"this_property": ["HSE06 single point (4 atoms, 108 k-points): 12 s on 16 vCPUs (AMD EPYC).", "HSE06 single point with band energies (4 atoms, 108 k-points, bands at 3 k-points): 18 s on 16 vCPUs (AMD EPYC).", "r²SCAN+rVV10 single point with independent-particle optics, 2 runs (4 atoms, 256 k-points): 15 s (1 k-point for the optics, 7 empty bands) and 12 min (23 empty bands) on 4 vCPUs (AMD EPYC).", "Together these used 58 vCPU-minutes."]}}